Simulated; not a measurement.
{"formula": "C16H14Cl2N2O2", "space_group": "P-1", "property": "effective masses", "method": {"name": "r²SCAN+rVV10 without spin–orbit coupling or phonons, as the bare bands' conductivity masses, averaged over each edge's carriers at 300 K", "program": "The DFT code and BoltzTraP2 26.3.1"}, "notes": ["A carrier's mass is the harmonic mean over directions.", "The distance to the next band is the least at one k-point, among the states within 0.1 eV of the edge.", "A density-of-states mass gives the effective density of states at 300 K, and can lie under the conductivity mass where a band isn't parabolic.", "Coordinates of k are in the reciprocal axes of the conventional cell.", "The remaining notes are on the crystal's structure and ground state.", "In a crystal of molecules, the gap in r²SCAN+rVV10 was typically 35 to 45% narrower than by G₀W₀ in our tests."], "structure": {"cell": {"a": 3.752, "b": 6.121, "c": 15.048, "alpha": 90.34, "beta": 88.77, "gamma": 88.62}, "sites": [["C", "2i", 0.0173, 0.2757, 0.1889], ["C", "2i", 0.016, 0.3343, 0.2787], ["C", "2i", 0.1153, 0.5819, 0.8737], ["C", "2i", 0.1332, 0.4602, 0.6929], ["C", "2i", 0.1509, 0.3986, 0.5995], ["C", "2i", 0.2496, 0.3773, 0.8465], ["C", "2i", 0.262, 0.3164, 0.7583], ["C", "2i", 0.3355, 0.1927, 0.5686], ["H", "2i", 0.1281, 0.1172, 0.1692], ["H", "2i", 0.1144, 0.6286, 0.9432], ["H", "2i", 0.1356, 0.268, 0.3962], ["H", "2i", 0.1389, 0.0681, 0.5559], ["H", "2i", 0.3691, 0.1563, 0.74], ["H", "2i", 0.4815, 0.2216, 0.5067], ["H", "2i", 0.4822, 0.8736, 0.3828], ["O", "2i", 0.1567, 0.1919, 0.3361], ["N", "2i", 0.0056, 0.4684, 0.4564], ["Cl", "2i", 0.4078, 0.1965, 0.9262]], "relaxed_in": "r²SCAN+rVV10", "starting_structure": "a measured one from the Crystallography Open Database"}, "values": {"electron_mass_mₑ": 5.1, "electron_masses_by_direction_mₑ": {"at 29° from [1−10]": 3.3, "at 2° from [110]": 3.8, "along c": 46}, "electron_density_of_states_mass_mₑ": 3.9, "effective_density_of_conduction_states_at_300_K_per_cm3": 1.9e+20, "conduction_bottom_at": "zone-boundary point k = (0.5, 0.5, 0.5)", "distance_to_the_next_conduction_band_eV": 1.39, "hole_mass_mₑ": 9.3, "hole_masses_by_direction_mₑ": {"at 3° from [01−1]": 4.0, "at 21° from [110]": 21, "at 23° from the normal to the bc plane": 48}, "hole_density_of_states_mass_mₑ": 13, "effective_density_of_valence_states_at_300_K_per_cm3": 1.2e+21, "valence_top_at": "zone-boundary point k = (0, 0.5, 0)", "distance_to_the_next_valence_band_eV": 0.15}, "ground_state": {"method": "r²SCAN+rVV10", "program": "dft", "energy_above_hull_meV_per_atom": 289, "magnetic_order": "none"}, "notes_on_the_results": {"notes": ["The remaining notes are on the crystal's structure and ground state.", "Its volume ends 7% smaller than in the measured structure from which it began. The calculation leaves out thermal and zero-point expansion."], "on_the_method": {"known_error": "We have no test on crystals of molecules or on bands as narrow as its electrons' and holes', whose masses depend strongly on the functional, and whose real carriers often hop as small polarons."}}, "run_times": {"this_property": ["r²SCAN+rVV10 single point with band energies, 5 runs (36 atoms, 24 k-points): from 11 s (bands at 82 k-points) to 27 s (bands at 320 k-points) on 16 vCPUs (AMD EPYC), summing to 1.7 min.", "BoltzTraP2, band interpolation and Boltzmann transport (36 atoms, 3 bands, 610 irreducible k-points): 8 s on 4 vCPUs (AMD EPYC).", "Together these used 28 vCPU-minutes."]}}